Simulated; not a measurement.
{"formula": "Cs4Cd2PbSn", "space_group": "Amm2", "property": "spin–orbit splittings at the band edges", "method": {"name": "r²SCAN with spin–orbit coupling", "program": "dft", "known_error": "In our tests on 11 semiconductors with no atom heavier than tellurium, r²SCAN's split-off energies were typically 5% under the measured ones (in Carrier and Wei, arXiv:cond-mat/0403409), while its gaps are usually too narrow, and its spin splittings have had only one test against measurement (Sakano et al., arXiv:1205.3005)."}, "notes": ["The bands, and so the gap, were made self-consistent with spin–orbit coupling, with no atom moved.", "Coordinates of k are in the reciprocal axes of the conventional cell.", "The remaining notes are on the crystal's structure and ground state.", "Without spin–orbit coupling, the gap in r²SCAN of a compound of Pb, Bi or Po can be far wider than the real one, as it is in PbTe and Bi₂Te₃."], "structure": {"cell": {"a": 7.077, "b": 12.129, "c": 8.837}, "sites": [["Cs", "4d", 0, 0.1669, 0], ["Cs", "4e", 0.5, 0.1686, 0.2993], ["Cd", "4c", 0.2522, 0, 0.6533], ["Pb", "2a", 0, 0, 0.4038], ["Sn", "2b", 0.5, 0, 0.8971]], "relaxed_in": "r²SCAN", "starting_structure": "a calculated one from the Open Quantum Materials Database"}, "values": {"r²SCAN_gap_without_the_coupling_eV": 0.45, "r²SCAN_gap_with_the_coupling_eV": 0.45, "valence_top_at": "near k = (0, 0.04, 0)", "conduction_bottom_at": "near k = (0, 0.04, 0)", "valence_spin_splitting_meV": 14, "valence_spin_splitting_coefficient_α_eV_Å": 0.34, "conduction_spin_splitting_meV": 15, "conduction_spin_splitting_coefficient_α_eV_Å": 0.34}, "ground_state": {"method": "r²SCAN", "program": "dft", "energy_above_hull_meV_per_atom": 0, "magnetic_order": "none"}, "notes_on_the_results": {"notes": ["Without the coupling, neither edge is a threefold level that lies clear of the other bands, so no split-off energy is given.", "Spins at the valence edge: the band's two branches lie 14 meV apart. The edge lies 0.022 Å⁻¹ from Γ, where time reversal makes them meet, and 3.6 meV higher than the band there. Near Γ they part by 2αk, with a linear coefficient α of 0.34 eV Å along [0 1 0], 0.08 along [1 0 0], and next to nothing at right angles to both. The spins keep mostly to one axis, along [1 0 0]. Their component along it makes up 95% of their squared length, with each direction of k weighted by its splitting squared. Rashba's pattern makes up 71% of the spins' squared length, with the same weights.", "Spins at the conduction edge: the band's two branches lie 15 meV apart. The edge lies 0.022 Å⁻¹ from Γ, where time reversal makes them meet, and 3.2 meV lower than the band there. Near Γ they part by 2αk, with a linear coefficient α of 0.34 eV Å along [0 1 0], 0.09 along [1 0 0], and next to nothing at right angles to both. The spins keep mostly to one axis, along [1 0 0]. Their component along it makes up 94% of their squared length, with each direction of k weighted by its splitting squared. Rashba's pattern makes up 27% of the spins' squared length, with the same weights."]}, "run_times": {"this_property": ["r²SCAN+SOC single point with band energies (8 atoms, 36 k-points, with a search for the band edges over many further k-points): 45 s on 16 vCPUs (Intel Xeon)."]}}